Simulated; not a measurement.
{"formula": "KCuPO4·H2O", "space_group": "P2_1/c", "property": "magnetic ground state among collinear orders", "method": {"name": "r²SCAN", "program": "dft", "known_error": "On insulators without a U in our tests, it told rightly whether a magnet has a net moment or is an antiferromagnet in 124 of 135, missed measured ordered moments by 0.4 μB on average, and gave an order to 9 of 22 that really have none. Its competing phases and elements may have used one too. Put on one zero, their energies agreed within 0.13 meV per atom in nine of ten, but about one magnetic run in fifty ended in another state."}, "notes": ["The moments are spins alone, and a site's is that within a sphere whose radius is about 0.4 of its atom's shortest bond.", "A label such as O3 counts that element's sites, in the structure's order."], "caution": "Some of these results are doubtful; see the notes after them.", "values": {"magnetic_order": "antiferromagnetic", "kind_of_order_is_decided_in_this_method": true, "net_moment_μB_per_formula_unit": 0.0, "site_moments_μB": {"Cu": [0.66, -0.66], "O3": [0.05, -0.05], "O4": [0.05, -0.05]}, "list_of_orders": [{"order": "the ground state's order (spins opposed in all of the Cu–Cu pairs at 3.40 Å, none at 3.42 Å and none at 10.52 Å)", "energy_meV_per_magnetic_atom": -22}, {"order": "spins opposed in all of the Cu–Cu pairs at 3.40 Å, none at 3.42 Å and all at 10.52 Å", "energy_meV_per_magnetic_atom": -22}, {"order": "spins opposed in all of the Cu–Cu pairs at 3.40 Å, all at 3.42 Å and none at 10.52 Å", "energy_meV_per_magnetic_atom": -21}, {"order": "spins opposed in all of the Cu–Cu pairs at 3.40 Å, all at 3.42 Å and all at 10.52 Å", "energy_meV_per_magnetic_atom": -21}, {"order": "parallel spins", "energy_meV_per_magnetic_atom": 0}]}, "structure": {"cell": {"a": 10.505, "b": 6.789, "c": 6.698, "beta": 93.41}, "sites": [["K", "4e", 0.1817, 0.0759, 0.456], ["Cu", "4e", 0.4933, 0.206, 0.7209], ["H", "4e", 0.0888, 0.6213, 0.3353], ["H", "4e", 0.1021, 0.719, 0.6679], ["P", "4e", 0.3229, 0.53, 0.4945], ["O", "4e", 0.0486, 0.6727, 0.2109], ["O", "4e", 0.1869, 0.5273, 0.5556], ["O", "4e", 0.3368, 0.1208, 0.8244], ["O", "4e", 0.3646, 0.74, 0.437], ["O", "4e", 0.4182, 0.0328, 0.1763]], "relaxed_in": "r²SCAN", "starting_structure": "a measured one from the Crystallography Open Database"}, "ground_state": {"method": "r²SCAN", "program": "dft", "energy_above_hull_meV_per_atom": 1}, "notes_on_the_results": {"notes": ["By their coarse meshes of k-points, the list's energies can be several meV off.", "Spins are parallel out to 3.40 Å, and opposed in all of the Cu–Cu pairs at 3.42 Å and in all at 4.08 Å. The spins form alternating (010) layers, 3.4 Å apart.", "This is the lowest state found from 16 collinear starts. The list's distances and energies, per Cu, are from rougher runs with fewer k-points, on the structure relaxed from parallel spins. With the two compared states relaxed and with the full k-points, this state lies 24 meV per Cu below parallel spins. The list leaves out further states, from −12.5 up.", "Without a U, the gap in r²SCAN of a compound with moments on an open d shell can be several times too narrow."]}}